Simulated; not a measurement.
{"formula": "La5Ga2Bi", "space_group": "I4/mcm", "property": "electric field gradients and quadrupole couplings", "method": {"name": "r²SCAN", "program": "dft", "known_error": "In our tests on 74 crystals, none a known magnet or with a U, 83 quadrupole couplings lay typically 10% from the measured ones, but small ones can be far off, and in four salts with nearly degenerate d orbitals Fe's Mössbauer splittings were mostly 1.6 to 3 times too large."}, "notes": ["The gradients are for atoms at rest. Vzz is the tensor's principal value of largest size. A coupling is the size of eQVzz/h, for the isotope's tabulated quadrupole moment Q (Stone, IAEA, INDC(NDS)-0833, 2021, and for Bi arXiv:2503.19488). A site's number counts its element's sites in the structure's order. The gradients are calculated with harder PAW data than usual, which can change the gradients at elements other than Bi by about a tenth.", "Spin–orbit coupling is left out, which can move the gradients at and beside Bi. In our tests it moved some heavy elements' by next to nothing, and Bi's in Bi₂Se₃ by over half.", "The gradients are those of the magnetic state, whose order, uneven filling of the orbitals or slight distortion can give a site a gradient or an asymmetry that the structure's symmetry forbids. Where it makes a site's atoms differ, the largest is given. An NQR line leaves out the hyperfine field of that order, which would split it."], "caution": "Some of these results are doubtful; see the notes after them.", "structure": {"cell": {"a": 8.647, "c": 13.629}, "sites": [["La", "4c", 0, 0, 0], ["La", "16l", 0.1534, 0.6534, 0.1412], ["Ga", "8h", 0.3522, 0.8522, 0], ["Bi", "4a", 0, 0, 0.25]], "relaxed_in": "r²SCAN", "starting_structure": "a calculated one from the Alexandria database"}, "values": {"sites": {"La1": {"Vzz_1e21_V_per_m2": 10.9, "asymmetry": 0.0, "isotope": "139La", "quadrupole_coupling_size_MHz": 54.2, "highest_NQR_line_MHz": 11.6}, "La2": {"Vzz_1e21_V_per_m2": 3.72, "asymmetry": 0.85, "isotope": "139La", "quadrupole_coupling_size_MHz": 18.5, "highest_NQR_line_MHz": 3.67}, "Ga": {"Vzz_1e21_V_per_m2": -5.02, "asymmetry": 0.34, "isotope": "69Ga", "quadrupole_coupling_size_MHz": 20.7, "highest_NQR_line_MHz": 10.6}, "Bi": {"Vzz_1e21_V_per_m2": -18.6, "asymmetry": 0.0, "Vzz_axis": "along c (towards a neighbouring La)", "isotope": "209Bi", "quadrupole_coupling_size_MHz": 190, "highest_NQR_line_MHz": 31.7}}}, "ground_state": {"method": "r²SCAN", "program": "dft", "energy_above_hull_meV_per_atom": 3, "magnetic_order": "ferromagnetic"}, "notes_on_the_results": {"notes": ["By Löwdin's projections, Bi's p orbital along the axis of Vzz holds 1.29 electrons, and the two across it 1.26 each on average. These counts move charge from anions to cations, so they compare only between sites with like neighbours, and to about 0.03 electron. In our tests an imbalance of under 0.2 electron followed the gradient poorly.", "At La1, La2 and Ga, a coarser mesh of k-points may change the gradient by up to a quarter, or by 0.04 × 10²¹ V/m² where it is small.", "Where the asymmetry is near 1, Vzz's sign and axis say little.", "The remaining notes are on the crystal's structure and ground state.", "DFT often gives a metal weak moments that the real one lacks, so this one's may not be real."]}, "run_times": {"this_property": ["r²SCAN single point with electric field gradients, 2 runs (16 atoms, spin-polarised, 800 eV cutoff): 2.3 min (200 k-points) and 3.5 min (432 k-points) on 16 vCPUs (AMD EPYC).", "r²SCAN single point (16 atoms, 200 k-points, spin-polarised): 62 s on 16 vCPUs (AMD EPYC).", "Together these used 1.8 vCPU-hours."]}}